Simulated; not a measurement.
{"formula": "Cu6ZnGe", "space_group": "P-6m2", "property": "phonon-limited electrical resistivity", "method": {"name": "Harmonic phonons and their coupling to the electrons by linear response in r²SCAN, without spin–orbit coupling, and then the Boltzmann equation, whose result our own script scales to the converged plasma energy", "program": "dft", "known_error": "In our tests it gave 0.35 to 1.6 times the measured resistivities of 37 compounds, and typically 0.85 times."}, "notes": ["The mesh of phonons stands for a supercell 13 Å wide. The electrons' smearing of 0.4 eV, with which the phonons were calculated, can hide a weak charge-density wave. For the sums over the Fermi surface, the phonons and their coupling were interpolated onto a much denser mesh.", "The resistivity that is given without an axis is the inverse of the conductivity's mean over directions, the mean free path is a mean too, and the plasma energy a root mean square.", "In our tests on 20 superconductors, λ in r²SCAN was typically 1.5 times the value inferred from experiment."], "caution": "Some of these results are doubtful; see the notes after them.", "values": {"resistivity_300K_microohm_cm": 7.0, "resistivity_by_axis_300K_microohm_cm": {"a": 8.4, "c": 5.3}, "resistivity_rise_300K_percent_per_K": 0.36, "resistivity_77K_microohm_cm": 1.2, "resistivity_of_8nm_wire_along_best_of_three_axes_300K_microohm_cm": 12, "current_weighted_mean_free_path_300K_nm": 14, "drude_lifetime_300K_fs": 14, "electronic_thermal_conductivity_by_wiedemann_franz_300K_W_per_m_K": 100, "plasma_energy_eV": 7.0, "plasma_energy_by_axis_eV": {"a": 6.5, "c": 8.0}, "root_mean_square_fermi_speed_1e6_m_per_s": 0.88, "states_of_both_spins_at_fermi_level_per_eV_per_atom": 0.29, "electron_phonon_coupling_lambda": 0.3, "transport_electron_phonon_coupling": 0.3, "phonon_energy_below_which_half_of_the_transport_coupling_lies_meV": 15, "phonon_energy_below_which_half_of_the_resistivity_at_77K_lies_meV": 14}, "structure": {"cell": {"a": 5.157, "c": 4.2}, "sites": [["Cu", "3j", 0.5018, 0.4982, 0], ["Cu", "3k", 0.8326, 0.1674, 0.5], ["Zn", "1a", 0, 0, 0], ["Ge", "1d", "1/3", "2/3", 0.5]], "relaxed_in": "r²SCAN", "starting_structure": "a calculated one from the Alexandria database"}, "ground_state": {"method": "r²SCAN", "program": "dft", "energy_above_hull_meV_per_atom": 10, "magnetic_order": "none"}, "notes_on_the_results": {"notes": ["In μΩ cm, the resistivity is 1207 times the transport coupling, λ_tr, over the square of the plasma energy in eV, times 0.96 for how fully 300 K excites the phonons, and times 0.99 for the rest: the current favours the states that scatter least, and the bands change within kT of the Fermi level. The rise with temperature and the value at 77 K are by Ziman's formula, which at 77 K lay 10 to 80% above the full Boltzmann equation in our tests.", "The wire is a square one along c, the best of three directions at right angles, whose walls scatter every electron diffusely. Wires in other directions may differ: in our two tests on cubic metals, they gave up to 7% more in NiAl, and about twice as much in ReO₃.", "The mean free path isn't scaled to the converged plasma energy, and its convergence with the mesh for the Fermi surface wasn't checked. With an eighth of the points on the mesh for the Fermi surface, the resistivity comes out within 1%, and the wire's differs by 1%. The full mesh's density of states is within 3% of the converged one. The phonons' own mesh wasn't refined. The phonons were calculated directly at none of the wavevectors that would double the primitive cell, so an instability there could be missed."]}, "run_times": {"this_property": ["r²SCAN single point, 2 runs (8 atoms): 8 s (150 k-points) and 20 s (1,200 k-points) on 4 vCPUs (Intel Xeon 6975P-C).", "r²SCAN relaxation (8 atoms, 441 k-points, 5 steps): 20 s on 4 vCPUs (Intel Xeon 6975P-C).", "r²SCAN DFPT electron–phonon coupling with its ground state, Boltzmann resistivity and Eliashberg equations (8 atoms, 9×9×9 k-mesh, 3×3×3 q-mesh, 20×20×20 fine k- and q-mesh): 10 min on 60 vCPUs (Intel Xeon).", "Together these used 11 vCPU-hours."]}}